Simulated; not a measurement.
{"formula": "Fe3As", "space_group": "Pm-3m", "property": "magnetic moments under pressure", "method": {"name": "r²SCAN, from cells of slightly less and more volume with the shape and atoms relaxed, at 0 K", "program": "dft", "known_error": "In our tests of r²SCAN on three strongly magnetic metals, the net moment's fall with pressure was within 12% of the measured one in two of them, but three times too small in YFe₂, and in 29 crystals whose d ln m/d ln V was 1 or more, another meta-GGA found no magnetic order in half, and typically differed by a factor of two in the rest."}, "notes": ["The remaining notes are on the crystal's structure and ground state.", "r²SCAN puts the magnetic metals Cr, Fe and Co too low in energy beside many of their compounds, so one that has been made can seem unstable, most of all where that element is among its competing phases.", "r²SCAN can give a metal moments that are too large, or that the real one lacks, and can choose the wrong order."], "structure": {"cell": {"a": 3.708}, "sites": [["Fe", "3c", 0, 0.5, 0.5], ["As", "1a", 0, 0, 0]], "relaxed_in": "r²SCAN", "starting_structure": "a calculated one from the Open Quantum Materials Database"}, "values": {"log_moment_slope_with_log_volume": 0.45, "hydrostatic_bulk_modulus_GPa": 155}, "ground_state": {"method": "r²SCAN", "program": "dft", "energy_above_hull_meV_per_atom": 7, "magnetic_order": "ferromagnetic"}, "notes_on_the_results": {"notes": ["With 2% less and more volume (steps of 0.02 in ln V), and the shape and atoms relaxed, in the same magnetic order, the pressure changes by +3.21 and −3.00 GPa, which is a bulk modulus of 155 GPa.", "The integral of the spin density's size, which is 2.28 μB per atom, changes by −0.95% when squeezed and by +0.85% when stretched, so d ln m/d ln V is 0.45. The net moment changes by −0.071 and +0.059 μB per formula unit."]}, "run_times": {"this_property": ["r²SCAN relaxation in a fixed cell, 3 runs (4 atoms, 4,394 k-points, spin-polarised, 1 step): 6 s each on 16 vCPUs (AMD EPYC), summing to 18 s."]}}